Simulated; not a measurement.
{"formula": "GdVO4", "space_group": "I4_1/amd", "property": "the elastic constants, and the bulk, shear and Young's moduli", "method": {"name": "small strains, starting from the crystal as relaxed in PBE+U (U = 2.4 eV on V)", "program": "our DFT code", "run_in": "PBE+U", "as_run": ["Our DFT code strained the relaxed crystal, in PBE+U."], "in_general": "The cell is strained slightly along each independent direction, its atoms are relaxed, and the elastic constants are read from the stresses, in the ground state's own method and magnetic order. The moduli are Hill's means for a dense polycrystal at 0 K. They say how a perfect crystal gives at first, and nothing of when it yields or breaks. Our DFT code, VASP or ABINIT gives the forces and stresses, and our own scripts fit the constants to them. Outside our DFT code they also relax the atoms, and they correct VASP's stress for its cutoff."}, "notes": ["Our DFT code strained the relaxed crystal, in PBE+U."], "caution": "Some of these results are doubtful; see the notes after them.", "values": {"bulk_modulus_in_GPa": 119, "shear_modulus_in_GPa": 45, "Young's_modulus_in_GPa": 120}, "structure": {"origin_choice": 2, "cell": {"a": 7.277, "c": 6.38}, "sites": [["Gd", "4a", 0, 0.75, 0.125], ["V", "4b", 0, 0.25, 0.375], ["O", "16h", 0, 0.0678, 0.2027]], "relaxed_in": "PBE+U (U = 2.4 eV on V)", "starting_structure": "a measured one from the Crystallography Open Database"}, "notes_on_the_results": {"notes": ["Elastic constants in GPa (atoms relaxed under strains of about 1%, x along a and y in the plane of a and b): C₁₁ = 209, C₁₂ = 41.0, C₁₃ = 78.7, C₃₃ = 283, C₄₄ = 41.9, C₆₆ = 15.4.", "A polycrystal, by Hill's mean: bulk modulus 119 GPa, shear modulus 44.9 GPa, Young's modulus 120 GPa, Poisson's ratio 0.33. The crystal is so anisotropic that the mean is only a rough guide, since Reuss's and Voigt's bounds put the shear modulus between 36.5 and 53.3 GPa."]}, "run_times": {"this_calculation": ["Our DFT code, PBE+U relaxation in a fixed cell for the elastic constants, 4 runs (12 atoms, 5×5×5 k-mesh, spin-polarised): from 14 s (4 steps) to 30 s (5 steps) on 16 vCPUs (AMD EPYC), summing to 78 s.", "Our DFT code, PBE+U relaxation in a fixed cell for the elastic constants (12 atoms, 5×5×5 k-mesh, spin-polarised, 1 step): 13 s on 4 vCPUs (AMD EPYC).", "Together these used 22 vCPU-minutes."]}}